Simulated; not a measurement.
{"formula": "C8H8N2O", "space_group": "P-1", "property": "spin–orbit splittings at the band edges", "method": {"name": "r²SCAN with spin–orbit coupling", "program": "dft", "known_error": "In our tests on 11 semiconductors with no atom heavier than tellurium, r²SCAN's split-off energies were typically 5% under the measured ones (in Carrier and Wei, arXiv:cond-mat/0403409), while its gaps are usually too narrow, and its spin splittings have had only one test against measurement (Sakano et al., arXiv:1205.3005)."}, "notes": ["The bands, and so the gap, were made self-consistent with spin–orbit coupling, with no atom moved.", "The crystal has an inversion, which with time reversal keeps every level twofold, so no band's spins are split.", "Coordinates of k are in the reciprocal axes of the conventional cell.", "The remaining notes are on the crystal's structure and ground state.", "In a crystal of molecules, the gap in r²SCAN+rVV10 was typically 35 to 45% narrower than by G₀W₀ in our tests."], "values": {"r²SCAN_gap_without_the_coupling_eV": 2.72, "r²SCAN_gap_with_the_coupling_eV": 2.72, "valence_top_at": "zone-boundary point k = (0.5, 0, 0)", "conduction_bottom_at": "Γ", "valence_spin_splitting_meV": 0, "valence_spin_splitting_coefficient_α_eV_Å": 0, "conduction_spin_splitting_meV": 0, "conduction_spin_splitting_coefficient_α_eV_Å": 0}, "structure": {"cell": {"a": 3.798, "b": 7.207, "c": 12.555, "alpha": 77.67, "beta": 89.58, "gamma": 90.12}, "sites": [["C", "2i", 0.0142, 0.1612, 0.3776], ["C", "2i", 0.0226, 0.4419, 0.2179], ["C", "2i", 0.0323, 0.7211, 0.0592], ["C", "2i", 0.0705, 0.6404, 0.6764], ["C", "2i", 0.0655, 0.369, 0.8262], ["C", "2i", 0.2487, 0.2664, 0.7609], ["C", "2i", 0.3509, 0.351, 0.6509], ["C", "2i", 0.3534, 0.0774, 0.8031], ["H", "2i", 0.1688, 0.856, 0.0551], ["H", "2i", 0.1521, 0.1592, 0.4539], ["H", "2i", 0.1662, 0.3579, 0.1704], ["H", "2i", 0.1751, 0.0936, 0.3249], ["H", "2i", 0.2014, 0.2453, 0.9917], ["H", "2i", 0.2007, 0.6289, 0.0229], ["H", "2i", 0.2273, 0.9221, 0.602], ["H", "2i", 0.3256, 0.6038, 0.5368], ["O", "2i", 0.4777, 0.7301, 0.411], ["N", "2i", 0.2475, 0.5372, 0.6154], ["N", "2i", 0.4448, 0.9239, 0.84]], "relaxed_in": "r²SCAN+rVV10", "starting_structure": "a measured one from the Crystallography Open Database"}, "ground_state": {"method": "r²SCAN+rVV10", "program": "dft", "energy_above_hull_meV_per_atom": 171, "magnetic_order": "none"}, "notes_on_the_results": {"notes": ["Without the coupling, neither edge is a threefold level that lies clear of the other bands, so no split-off energy is given.", "The remaining notes are on the crystal's structure and ground state.", "Its volume ends 9% smaller than in the measured structure from which it began. The calculation leaves out thermal and zero-point expansion."]}, "run_times": {"this_property": ["r²SCAN single point, 2 runs (38 atoms): 7 s (30 k-points) and 18 s (140 k-points) on 16 vCPUs (AMD EPYC).", "r²SCAN single point with band energies, 3 runs (38 atoms, 30 k-points): from 8 s (bands at 30 k-points) to 11 s (bands at 131 k-points) on 16 vCPUs (AMD EPYC), summing to 28 s.", "r²SCAN+SOC single point with band energies (38 atoms, 30 k-points, with a search for the band edges over many further k-points): 27 s on 16 vCPUs (AMD EPYC).", "Together these used 21 vCPU-minutes."]}}